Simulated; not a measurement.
{"formula": "BaAuAl2Ge", "space_group": "I4mm", "property": "orbital make-up of the electronic states", "method": {"name": "r²SCAN, with Löwdin's projections of the states", "program": "our DFT code", "known_error": "In our tests on 61 crystals, our DFT code and VASP agreed within 0.05 eV on a centre and 1 point on a share nine times in ten, but another choice of orbitals often changes a share by 10 to 60% of itself, and typically moves a centre by 0.1 eV, or by 0.3 for an early metal's d and 0.7 for a metal's p."}, "notes": ["Our DFT code projects the states on free atoms' orbitals, made orthogonal by Löwdin's method, and our own script averages over energy, so counts and shares are approximate.", "A shell's centre is the mean energy of the middle 80% of its filled states, over all its element's atoms, and its marks are the means around their 10% and 90% points. Its count includes its share of the bonds, so a formally empty shell has one too.", "Energies are from the Fermi level, and states are counted down to −12 eV, or −17 for Ba 5p, Al 3p, Ge 4s and Ge 4p. A shell may have gaps between its marks, so its centre is a mean and needn't be a level. Weight in a distant band can pull a mark far out, and the centre too.", "Densities of states are of both spins, and are converged to about 5%, except beside narrow peaks and in dips. Those at the Fermi level are averaged over about 0.1 eV, so beside a steep edge they take in its tail.", "The rest of the states lies in shells that aren't named, such as most elements' outer s, or in no orbital, as between the atoms. Most metals' empty p shells aren't projected on, so their neighbours' counts and shares take in part of that weight.", "The empty d shell of Ba is projected on for the shares, and not for the counts.", "The d shell of Ba is wide enough to take in part of the neighbours' states, so its weight at the Fermi level can be too high.", "These states are calculated without spin–orbit coupling, which would split Au 5d and Ba 5p."], "values": {"filled_shells": {"Ba 5p": {"electrons_per_atom": 5.9, "centre_eV": -13.5, "lower_mark_eV": -13.7, "upper_mark_eV": -12.1}, "Au 5d": {"electrons_per_atom": 9.6, "centre_eV": -5.58, "lower_mark_eV": -6.4, "upper_mark_eV": -4.3}, "Al 3p": {"electrons_per_atom": 2.3, "centre_eV": -3.64, "lower_mark_eV": -9.1, "upper_mark_eV": -0.6}, "Ge 4s": {"electrons_per_atom": 1.5, "centre_eV": -8.46, "lower_mark_eV": -10.2, "upper_mark_eV": -3.9}, "Ge 4p": {"electrons_per_atom": 3.3, "centre_eV": -2.82, "lower_mark_eV": -6.6, "upper_mark_eV": -0.8}}, "states_at_the_fermi_level_per_eV_per_atom": 0.28, "mean_states_per_eV_per_atom_in_ranges_from_the_fermi_level": {"−1.5 to 0 eV": 0.38, "−0.3 to 0 eV": 0.34, "0 to 0.3 eV": 0.25, "0 to 1.5 eV": 0.35}, "shares_at_the_fermi_level_percent": {"Al 3p": 39, "Ba 5d": 26, "Ge 4p": 12, "Au 5d": 5, "Ge 4s": 1, "the rest": 17}, "states_at_the_fermi_level_per_eV_per_atom_of_its_element": {"Ba 5d": 0.37, "Au 5d": 0.068, "Al 3p": 0.27, "Ge 4s": 0.014, "Ge 4p": 0.17}}, "structure": {"cell": {"a": 4.445, "c": 11.378}, "sites": [["Ba", "2a", 0, 0, 0], ["Au", "2a", 0, 0, 0.3586], ["Al", "4b", 0, 0.5, 0.2466], ["Ge", "2a", 0, 0, 0.6061]], "relaxed_in": "r²SCAN", "starting_structure": "a calculated one from the Open Quantum Materials Database"}, "ground_state": {"method": "r²SCAN", "program": "our DFT code", "energy_above_hull_meV_per_atom": 0, "magnetic_order": "none"}, "notes_on_the_results": {"notes": ["Within 1.5 eV of the Fermi level the density of states, per eV and atom and averaged over about 0.1 eV, is highest (0.56) at +1.15 eV. Within 1.5 eV of the Fermi level it is lowest (0.23) at +0.25 eV."]}, "run_times": {"this_property": ["Our DFT code, r²SCAN single point with density of states, 2 runs (5 atoms, 9×9×9 k-mesh, 16×16×16 k-mesh for the density of states): 50 to 51 s each on 4 vCPUs (AMD EPYC).", "Of these, the runs added for the analysis of the shells (methods run: r²SCAN) used 3.3 vCPU-minutes.", "Of these, the runs added for the analysis of the Fermi level (methods run: r²SCAN) used 3.4 vCPU-minutes.", "A calculation may also rest on runs that weren't added for it."]}}